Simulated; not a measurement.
{"formula": "Ca4LuO(BO3)3", "space_group": "Cm", "property": "spontaneous polarisation and its reversal", "method": {"name": "r²SCAN, by the Berry phase along a path from a relaxed non-polar structure, at 0 K", "program": "The DFT code, with our own scripts for that structure, the path, the branch and the barrier", "known_error": "The error of these figures isn't known, since our tests against measurement counted no such run."}, "notes": ["Of three far references that were found, DFT was given only the one that a learned potential, PET-OMat, chose after relaxing each itself. No value here is the potential's.", "References were sought only in the crystal's primitive cell. An antipolar order that needs a larger cell wasn't tried, and could lie far lower, even below the crystal.", "The search can miss a real ferroelectric, as in our tests it did NaNO₂, which reverses by turning its groups.", "The remaining notes are on the crystal's structure and ground state.", "The gap in r²SCAN is typically 20 to 30% too narrow, by our tests."], "caution": "Some of these results are doubtful; see the notes after them.", "values": {"spontaneous_polarisation_μC_per_cm2": null, "switching_barrier_upper_bound_meV_per_atom": null, "polar_well_depth_upper_bound_meV_per_atom": null, "ideal_switching_field_upper_bound_MV_per_cm": null}, "structure": {"cell": {"a": 8.043, "b": 15.949, "c": 3.487, "beta": 101.05}, "sites": [["Ca", "4b", 0, 0.1116, 0], ["Ca", "4b", 0.1177, 0.3172, 0.3208], ["Lu", "2a", 0.3632, 0, 0.6772], ["B", "2a", 0.7293, 0, 0.3715], ["B", "4b", 0.306, 0.1935, 0.752], ["O", "2a", 0.1943, 0, 0.1], ["O", "2a", 0.5545, 0, 0.2754], ["O", "4b", 0.146, 0.1745, 0.5559], ["O", "4b", 0.3158, 0.4253, 0.4194], ["O", "4b", 0.3318, 0.2677, 0.9531], ["O", "4b", 0.4395, 0.1386, 0.7441]], "relaxed_in": "r²SCAN", "starting_structure": "a calculated one from the Open Quantum Materials Database"}, "ground_state": {"method": "r²SCAN", "program": "dft", "energy_above_hull_meV_per_atom": 7, "magnetic_order": "none"}, "notes_on_the_results": {"notes": ["Those differ slightly, which adds to the error of any difference between the runs, and can by itself fail a check.", "This run failed a check, so its figures are only in these notes, as calculated, and aren't given as values. The route that was found is so long and so high that it says little of the crystal's own polarisation.", "The polarisation came out as 29.3 μC/cm², along [−0.35 0 −1]. The polarisation is the change from the reference, a non-polar structure halfway to the reversed crystal, on the one branch that the Berry phase follows over 11 points of a path from there to the crystal, which are interpolated and not relaxed. It is the charge that this route carries, and one that moves other atoms, or turns whole molecules, can give another size or the opposite sign.", "Relaxed with its symmetry held, the reference has space group Immm, and came out 179 meV per atom above the crystal.", "With its own axes and origin, it has a = 3.614 Å, b = 8.311 Å and c = 16.002 Å, with Ca at 8l (0, 0.2092, 0.3713), Lu at 2a (0, 0, 0), B at 2d (0.5, 0, 0.5), B at 4i (0, 0, 0.1944), O at 4h (0, 0.3262, 0.5), O at 4i (0, 0, 0.2784), O at 4j (0.5, 0, 0.4213) and O at 8l (0, 0.1395, 0.1468).", "From the reference to the crystal, the crystal's sites move along the polarisation by Ca1 +0.08, Ca2 +0.59, Lu +0.06, B1 +0.14, B2 +0.12, O1 −0.20, O2 +0.18, O3 +0.35, O4 −0.35, O5 −0.50 and O6 +0.52 Å, measured from the mean of the O atoms. The largest shift in any direction is 1.21 Å, of Ca.", "Barrier to reversal: at most 189 meV per atom, at 64% of the way from the crystal to the reference. The points between the two are interpolated and not relaxed, so the hump may be far smaller or absent on a better path, and another route could be easier. Without the hump, the barrier would be the reference's own height.", "Ideal switching field: at most 199 MV/cm, from the path's steepest slope of the energy against the polarisation, with the whole crystal turning over at once. Real crystals switch at far lower fields, by moving the walls between domains, if they don't break down first.", "The path has a gap at every point that was calculated, and the reference's is 3.09 eV.", "The search found only far references, which take a large shear, or a shift of over 1.2 Å for some atom or 0.56 Å as a root mean square. A real crystal may well not switch by so long a route."]}, "run_times": {"this_property": ["The learned potential PET-OMat, screening of polarisation-switching paths (18 atoms, 3 paths): 48 s on 4 vCPUs (AMD EPYC).", "r²SCAN relaxation, 3 runs (18 atoms): from 11 s (160 k-points, 2 steps) to 18 s (40 k-points, 6 steps) on 16 vCPUs, summing to 47 s.", "r²SCAN single point with band energies (18 atoms, 40 k-points, bands at 110 k-points): 19 s on 16 vCPUs (Intel Xeon).", "r²SCAN single point with band energies (18 atoms, 40 k-points, bands at 19 k-points): 26 s on 4 vCPUs (Intel Xeon).", "r²SCAN single point with Berry-phase polarisation (18 atoms, 63 k-points): 36 s on 4 vCPUs (AMD EPYC).", "r²SCAN single point with Berry-phase polarisation, 10 runs (18 atoms, 63 k-points): 14 to 50 s each on 4 vCPUs, summing to 5.0 min.", "Together these used 45 vCPU-minutes."]}}